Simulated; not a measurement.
{"formula": "HfZr3O8", "space_group": "P1", "property": "refractive index and optical absorption", "method": {"name": "r²SCAN by independent particles, moved to HSE06's gap, without excitons, local fields, phonons or spin–orbit coupling", "program": "dft", "known_error": "In our tests on 54 crystals with direct gaps over 1.2 eV, it missed the refractive index measured below the gap by 3% on average, while Abbe numbers were about a quarter too high, and absorption near the edge was often only half the measured."}, "notes": ["Coordinates of k are in the reciprocal axes of the conventional cell.", "The remaining notes are on the crystal's structure and ground state.", "The gap in r²SCAN is typically 20 to 30% too narrow, by our tests."], "values": {"refractive_index_at_long_wavelengths": 2.13, "electronic_permittivity": 4.55, "refractive_index_at_589_nm": 2.17, "refractive_index_at_589_nm_by_polarisation": {"along c": 2.15, "along b": 2.16, "at 3° from a": 2.21}, "birefringence_at_long_wavelengths": 0.06, "birefringence_at_589_nm": 0.065, "abbe_number": 42, "onset_of_direct_absorption_at_1_per_μm_eV": 5.87, "onset_above_band_gap_eV": 0.33, "onset_of_direct_absorption_at_10_per_μm_eV": 6.17, "direct_absorption_at_589_nm_per_μm": 0, "efficiency_of_an_ideal_solar_cell_0.5_μm_thick_by_direct_absorption_percent": 0.0}, "structure": {"cell": {"a": 5.062, "b": 5.088, "c": 5.276, "alpha": 89.92, "beta": 89.98, "gamma": 89.85}, "sites": [["Hf", "1a", 0, 0, 0], ["Zr", "1a", 0.0015, 0.4996, 0.5627], ["Zr", "1a", 0.534, 0.9992, 0.501], ["Zr", "1a", 0.5339, 0.4999, 0.0624], ["O", "1a", 0.1996, 0.8585, 0.6688], ["O", "1a", 0.2, 0.3551, 0.8999], ["O", "1a", 0.3337, 0.8597, 0.1672], ["O", "1a", 0.3392, 0.361, 0.4006], ["O", "1a", 0.732, 0.7508, 0.8025], ["O", "1a", 0.7329, 0.2495, 0.7626], ["O", "1a", 0.8059, 0.7519, 0.3005], ["O", "1a", 0.807, 0.2502, 0.261]], "relaxed_in": "r²SCAN", "starting_structure": "an ordered model of a disordered alloy, made by putting other elements into a structure from the Materials Project or the Crystallography Open Database and relaxing it with the learned potential PET-OMat"}, "ground_state": {"method": "r²SCAN", "program": "dft", "energy_above_hull_meV_per_atom": 18, "magnetic_order": "none"}, "notes_on_the_results": {"notes": ["Every transition is moved up by 1.13 eV, which makes the least direct gap 5.74 eV, as in HSE06. The band gap in HSE06 is 5.54 eV, and without phonons nothing is absorbed between the two.", "The transition across r²SCAN's least direct gap, at a point near k = (0.5, 0.01, 0.07), is weak: its Kane energy 2|p|²/m is 0.01 eV, as a mean over polarisations. The first transition at that point whose mean Kane energy is 1 eV or more lies 1.19 eV higher.", "Some polarisation reaches 1 per μm at 5.86 eV, and at 5.97 eV all of them do, a spread of 0.12 eV. The first polarisation lies at 17° from a and the last at 15° from b, 81° apart.", "Up to 13 eV, the mean ε₂, smoothed, has a peak of 7.5 at 10.2 eV.", "The onsets share the error of HSE06's gap. In our tests on crystals other than halides to which it gave 4 to 6 eV, HSE06 missed 14 measured band gaps by 0.4 eV on average, nearly always too narrow, and 28 edges of absorption by as much, either way."]}, "run_times": {"this_property": ["HSE06 single point with band energies (12 atoms, 36 k-points, bands at 8 k-points): 25 s on 16 vCPUs (AMD EPYC).", "r²SCAN single point with independent-particle optics, 2 runs (12 atoms, 128 k-points): 33 s (1 k-point for the optics, 42 empty bands) and 5.3 min (52 empty bands) on 4 vCPUs (AMD EPYC).", "Together these used 30 vCPU-minutes."]}}